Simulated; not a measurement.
{"formula": "Ba3Cu3Sc4O12", "space_group": "I4/mcm", "property": "band gap", "method": {"name": "HSE06, without phonons or spin–orbit coupling", "program": "dft", "known_error": "In our tests on nine magnetic oxides of copper, HSE06's gap was always wider than the measured one, by 1.4 eV on average."}, "notes": ["The least direct gap is taken within one spin.", "Excitations within a partly filled d shell can absorb light far below this gap.", "Coordinates of k are in the reciprocal axes of the conventional cell.", "The remaining notes are on the crystal's structure and ground state.", "r²SCAN can choose the wrong magnetic order, or give one to a crystal that really has none."], "caution": "The crystal's structure or ground state is in some doubt; see the notes after the results.", "values": {"band_gap_eV": 2.97, "gap_type": "between opposite spins", "valence_top_at": "zone-boundary point k = (1, 0, 0)", "conduction_bottom_at": "Γ", "least_direct_gap_eV": 3.69, "least_direct_gap_at": "Γ", "sizes_of_the_largest_moments_within_atomic_spheres_μB": {"Cu": 0.67, "O": 0.16}}, "measured": ["Measured: ordered moment 1 μB (tetragonal perovskite-derived 334 phase, powder, for Cu, 2 K, isothermal magnetization)."], "structure": {"cell": {"a": 11.912, "c": 8.38}, "sites": [["Ba", "4c", 0, 0, 0], ["Ba", "8h", 0.223, 0.723, 0], ["Cu", "4b", 0, 0.5, 0.25], ["Cu", "8h", 0.3957, 0.8957, 0], ["Sc", "16j", 0.2416, 0, 0.25], ["O", "16i", 0.1277, 0.1277, 0.25], ["O", "16k", 0.0018, 0.264, 0], ["O", "16l", 0.1155, 0.6155, 0.2695]], "relaxed_in": "r²SCAN", "starting_structure": "a calculated one from the Materials Project"}, "ground_state": {"method": "r²SCAN", "program": "dft", "energy_above_hull_meV_per_atom": 0, "band_gap_eV": 1.17, "magnetic_order": "ferromagnetic", "kind_of_order_is_decided_in_this_method": false}, "notes_on_the_results": {"notes": ["The valence top is in the majority spin, and the conduction bottom in the other.", "The remaining notes are on the crystal's structure and ground state.", "The magnetic order is undecided, since the lowest states are too close to rank with confidence.", "The gap depends on the order: in r²SCAN and on the same k-points, another state, with opposed spins and no net moment, has a gap that is 0.18 eV wider."]}, "run_times": {"this_property": ["HSE06 single point with band energies (44 atoms, 3×3×3 k-mesh, bands at 4 k-points, spin-polarised): 2.2 min on 32 vCPUs (AMD EPYC)."]}}